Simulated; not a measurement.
{"formula": "ZrRuSi", "space_group": "P-62m", "property": "orbital make-up of the electronic states", "method": {"name": "r²SCAN, with Löwdin's projections of the states", "program": "our DFT code", "known_error": "In our tests on 61 crystals, our DFT code and VASP agreed within 0.05 eV on a centre and 1 point on a share nine times in ten, but another choice of orbitals often changes a share by 10 to 60% of itself, and typically moves a centre by 0.1 eV, or by 0.3 for an early metal's d and 0.7 for a metal's p."}, "notes": ["Our DFT code projects the states on free atoms' orbitals, made orthogonal by Löwdin's method, and our own script averages over energy, so counts and shares are approximate.", "A shell's centre is the mean energy of the middle 80% of its filled states, over all its element's atoms, and its marks are the means around their 10% and 90% points. Its count includes its share of the bonds, so a formally empty shell has one too.", "Energies are from the Fermi level, and states are counted down to −12 eV, or −17 for Zr 4d and Si 3p. A shell may have gaps between its marks, so its centre is a mean and needn't be a level. Weight in a distant band can pull a mark far out, and the centre too.", "Densities of states are of both spins, and are converged to about 5%, except beside narrow peaks and in dips. Those at the Fermi level are averaged over about 0.1 eV, so beside a steep edge they take in its tail.", "The rest of the states lies in shells that aren't named, such as most elements' outer s, or in no orbital, as between the atoms. Most metals' empty p shells aren't projected on, so their neighbours' counts and shares take in part of that weight.", "The remaining notes are on the crystal's structure and ground state.", "A real form can lie above another if it is made at high pressure or temperature. DFT can also misrank two forms, as r²SCAN puts rutile above anatase, and hcp Co above bcc."], "structure": {"cell": {"a": 6.676, "c": 3.701}, "sites": [["Zr", "3f", 0.4146, 0, 0], ["Ru", "3g", 0.7558, 0, 0.5], ["Si", "1a", 0, 0, 0], ["Si", "2d", "1/3", "2/3", 0.5]], "relaxed_in": "r²SCAN", "starting_structure": "a measured one from the Crystallography Open Database"}, "values": {"filled_shells": {"Zr 4d": {"electrons_per_atom": 3.0, "centre_eV": -2.82, "lower_mark_eV": -6.5, "upper_mark_eV": -0.9}, "Ru 4d": {"electrons_per_atom": 7.4, "centre_eV": -2.75, "lower_mark_eV": -5.0, "upper_mark_eV": -1.0}, "Si 3p": {"electrons_per_atom": 2.9, "centre_eV": -3.65, "lower_mark_eV": -5.5, "upper_mark_eV": -1.4}}, "states_at_the_fermi_level_per_eV_per_atom": 0.43, "mean_states_per_eV_per_atom_in_ranges_from_the_fermi_level": {"−1.5 to 0 eV": 0.6, "−0.3 to 0 eV": 0.34, "0 to 0.3 eV": 0.52, "0 to 1.5 eV": 0.6}, "shares_at_the_fermi_level_percent": {"Ru 4d": 40, "Zr 4d": 37, "Si 3p": 16, "the rest": 8}, "states_at_the_fermi_level_per_eV_per_atom_of_its_element": {"Zr 4d": 0.47, "Ru 4d": 0.51, "Si 3p": 0.2}}, "ground_state": {"method": "r²SCAN", "program": "our DFT code", "energy_above_hull_meV_per_atom": 10, "magnetic_order": "none"}, "notes_on_the_results": {"notes": ["Within 1.5 eV of the Fermi level the density of states, per eV and atom and averaged over about 0.1 eV, is highest (1.18) at −1.30 eV. Within 1.5 eV of the Fermi level it is lowest (0.29) at −0.30 eV.", "The remaining notes are on the crystal's structure and ground state.", "The crystal lies 10 meV per atom above another structure of this formula, one built by analogy with a form of HfRuSi, in space group Ima2."]}, "run_times": {"this_property": ["Our DFT code, r²SCAN single point with density of states (9 atoms, 360 k-points, 2,592-point k-mesh for the density of states): 16 s on 16 vCPUs (AMD EPYC)."]}}